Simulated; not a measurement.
{"formula": "Cs3Sr2NpSe6", "space_group": "C2/m", "property": "effective masses", "method": {"name": "r²SCAN+rVV10 without spin–orbit coupling or phonons, as the bare bands' conductivity masses, averaged over each edge's carriers at 300 K", "program": "The DFT code and BoltzTraP2 26.3.1"}, "notes": ["A carrier's mass is the harmonic mean over directions.", "The distance to the next band is the least at one k-point, among the states within 0.1 eV of the edge.", "The moments are held in their order, which a real crystal may have lost at 300 K. Another order, even of nearly the same energy, can halve or double a heavy mass.", "Values are capped at 50 mₑ. A heavier mass is only rough, and the interpolation's noise can make it far too light.", "In reality an actinide's 5f bands are much changed by spin–orbit coupling and by correlation, which are left out, so the figures for any edge that is made of them are only a rough guide.", "The remaining notes are on the crystal's structure and ground state.", "A partly filled 5f shell has several states in r²SCAN, and a calculation can end in one that is up to 0.1 eV per atom above the lowest, with another gap and another ranking of the magnetic orders.", "The ground state's moments on neptunium are the spins alone, without the orbital moments that spin–orbit coupling brings. The real moments on neptunium, and their order, may be quite different, or they may vanish.", "r²SCAN puts the filled 5f levels of neptunium too high and the empty ones too low, so the real gap may be much wider than r²SCAN's.", "With spin–orbit coupling a gap in r²SCAN+rVV10 is usually too narrow, so it needn't be nearer the real one than the gap without.", "r²SCAN+rVV10 can choose the wrong magnetic order, or give one to a crystal that really has none."], "caution": "Some of these results are doubtful; see the notes after them.", "structure": {"cell": {"a": 7.628, "b": 13.169, "c": 8.674, "beta": 106.89}, "sites": [["Cs", "2a", 0, 0, 0], ["Cs", "4g", 0, 0.3231, 0], ["Sr", "4h", 0, 0.1655, 0.5], ["Np", "2d", 0, 0.5, 0.5], ["Se", "4i", 0.2663, 0, 0.6964], ["Se", "8j", 0.2137, 0.3496, 0.6907]], "relaxed_in": "r²SCAN+rVV10", "starting_structure": "a calculated one from the Alexandria database"}, "values": {"electron_mass_mₑ": 3.9, "electron_masses_by_direction_mₑ": {"along a": 1.4, "along b": 19, "normal to the ab plane": "over 50"}, "electron_density_of_states_mass_mₑ": 4.9, "effective_density_of_conduction_states_at_300_K_per_cm3": 2.8e+20, "distance_to_the_next_conduction_band_of_its_spin_eV": 0.01, "hole_mass_mₑ": 5.8, "hole_masses_by_direction_mₑ": {"along a": 2.0, "along b": "over 50", "normal to the ab plane": "over 50"}, "hole_density_of_states_mass_mₑ": 7.7, "effective_density_of_valence_states_at_300_K_per_cm3": 5.4e+20, "distance_to_the_next_valence_band_of_its_spin_eV": 0.09}, "ground_state": {"method": "r²SCAN+rVV10", "program": "dft", "energy_above_hull_meV_per_atom": 37, "magnetic_order": "antiferromagnetic"}, "notes_on_the_results": {"notes": ["Electrons: 1.41 mₑ along a, 19.3 along b and 79 normal to the ab plane, with a harmonic mean of 3.87. Their density-of-states mass, with all bands and valleys, is 4.94 mₑ. At the edge's own wavevector, the next band of its spin lies 0.19 eV higher. Among the states within 0.1 eV of the edge, that vertical distance falls to about 0.01 eV.", "Holes: 2.01 mₑ along a, 62 along b and 240 normal to the ab plane, with a harmonic mean of 5.80. Their density-of-states mass, with all bands and valleys, is 7.71 mₑ. At the edge's own wavevector, the next band of its spin lies 0.21 eV lower. Among the states within 0.1 eV of the edge, that vertical distance falls to about 0.09 eV.", "HSE06 puts a band edge in another valley, so the masses may differ from these.", "The gap of these bands, 0.70 eV, is well under HSE06's, 1.27, so their edges may be other states than the real ones, or have other shapes.", "The magnetic cell is twice as large as the crystal's primitive cell. That folds the bands, so the next band can be the same one, brought from another wavevector.", "The remaining notes are on the crystal's structure and ground state.", "The ground state's band edges weren't searched for again with spin–orbit coupling, so its gap with that may be too wide."], "on_the_method": {"known_error": "We have no test on magnets or on bands as narrow as its electrons' and holes', whose masses depend strongly on the functional, and whose real carriers often hop as small polarons."}}, "run_times": {"this_property": ["r²SCAN+rVV10 single point with band energies, 5 runs (24 atoms, 60 k-points, spin-polarised): from 2.4 min (bands at 1 k-point) to 11 min (bands at 320 k-points) on 16 vCPUs, summing to 25 min.", "BoltzTraP2, band interpolation and Boltzmann transport (24 atoms, 18 bands, 168 irreducible k-points): 3 s on 4 vCPUs (Intel Xeon).", "Together these used 6.7 vCPU-hours."]}}